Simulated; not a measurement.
{"material": "Mo₀.₂₅W₀.₇₅Te₂ on MoTeS", "family": "stacked monolayers of transition-metal dichalcogenides", "design": {"first": "MoTeS", "second": "Mo0.25W0.75Te2"}, "what": "The band offsets of one monolayer on another. The barrier for an electron is the second sheet's conduction edge less the first's, and for a hole the first's valence edge less the second's. Where a sheet's two faces are of different elements, the one named last faces the other sheet. A polar sheet's free structure may be given either way up. No sheet's stability was tested. Structures are Cartesian, in Å.", "method": "Each free sheet is relaxed in r²SCAN+rVV10 within its structure type, after a rough relaxation in PBEsol. Its band edges against the vacuum are HSE06's, with r²SCAN's shift by spin–orbit coupling. A slightly strained common cell, relaxed in r²SCAN+rVV10, adds the dipole that joining makes. It stands for a twisted or incommensurate stack, on which the spacing and binding depend. The sheets' mixing of states and screening of each other are left out, as are excitons, and an alloy is one ordered cell. All is in VASP, without spin polarisation.", "check_against_measurements": {"summary": "Five measured barriers for electrons, all between dichalcogenides of Mo, W or Pt, were missed by 0.07 eV on average, and the difference between two that share a sheet by 0.13 eV, against 0.29 for predicting no change. Three are differences of excitons' energies that neglect their binding, so are probably too small (Baranowski 2017, Catanzaro 2023, Zhao 2024), one is converted from a valence offset (Li 2021, with Goryca 2019's gaps), and the only one from tunnelling spectra was missed by 0.26 eV (Zhang 2025). No polar sheet, no sheet of Zr, Hf or Pd, and no gap or binding energy was checked.", "properties": {"barrier for electrons": {"bar": "missed, with only five measured junctions and four independent changes, where it asks for six of each (their error in a change was 0.13 eV, against 0.29 for predicting none)", "least_change_taken_as_resolved": "0.3 eV"}}, "failed": {"barrier for holes": "an error in a change of 1.12 eV, against a bar of 0.35 and 1.07 for predicting no change, mostly through three doubtful measurements among nine"}}, "warnings": ["The telluride alloy is in its prismatic form. Grown crystals with over about 8% of W are distorted semimetals instead (Rhodes et al., arXiv:1610.02480)."], "caution": "Some of these results are doubtful; see the notes after them.", "first": {"name": "MoTeS", "formula": "MoTeS", "structure_type": "trigonal prisms, like MoS₂", "edges_against_the_facing_vacuum_eV": {"r2SCAN": {"valence": -6.036, "conduction": -4.918}, "HSE06": {"valence": -6.316, "conduction": -4.807}, "HSE06_with_spin_orbit_shift": {"valence": -6.302, "conduction": -4.812}}, "edges_in_this_cell's_zone": ["0.06 Å⁻¹ from Γ", "K"], "gap_eV": 1.49, "least_direct_gap_eV": 1.747, "vacuum_rise_from_far_to_facing_side_eV": 1.564, "before_relaxing": {"symbols": ["S", "Mo", "Te"], "cell": [[3.1571, 0.0, 0.0], [-1.57855, 2.734129, 0.0], [0.0, 0.0, 17.622371]], "positions": [[-0.0, 1.822753, 7.0], [0.0, 0.0, 8.576602], [-0.0, 1.822753, 10.622371]]}, "relaxed": {"symbols": ["S", "Mo", "Te"], "cell": [[3.353592, 0.0, 0.0], [-1.676796, 2.904296, 0.0], [0.0, 0.0, 17.358721]], "positions": [[-0.0, 1.936197, 7.0], [-0.0, 0.0, 8.468787], [-0.0, 1.936197, 10.358721]]}}, "second": {"name": "Mo0.25W0.75Te2", "formula": "MoW3Te8", "structure_type": "trigonal prisms, with the metals ordered in a 2×2 cell", "edges_against_the_facing_vacuum_eV": {"r2SCAN": {"valence": -4.885, "conduction": -3.723}, "HSE06": {"valence": -5.062, "conduction": -3.582}, "HSE06_with_spin_orbit_shift": {"valence": -4.825, "conduction": -3.601}}, "edges_in_this_cell's_zone": ["K", "K"], "gap_eV": 1.223, "least_direct_gap_eV": 1.223, "vacuum_rise_from_far_to_facing_side_eV": -0.0, "before_relaxing": {"symbols": ["Te", "Mo", "Te", "Te", "W", "Te", "Te", "W", "Te", "Te", "W", "Te"], "cell": [[7.1788, 0.0, 0.0], [-3.5894, 6.217023, 0.0], [0.0, 0.0, 17.58497]], "positions": [[0.0, 2.072341, 7.0], [0.0, 0.0, 8.792485], [0.0, 2.072341, 10.58497], [-1.7947, 5.180853, 7.0], [-1.7947, 3.108512, 8.792485], [-1.7947, 5.180853, 10.58497], [3.5894, 2.072341, 7.0], [3.5894, 0.0, 8.792485], [3.5894, 2.072341, 10.58497], [1.7947, 5.180853, 7.0], [1.7947, 3.108512, 8.792485], [1.7947, 5.180853, 10.58497]]}, "relaxed": {"symbols": ["Te", "Mo", "Te", "Te", "W", "Te", "Te", "W", "Te", "Te", "W", "Te"], "cell": [[7.085691, 0.0, 0.0], [-3.542846, 6.136389, 0.0], [0.0, 0.0, 17.596653]], "positions": [[-0.0, 2.044153, 7.0], [-0.0, 0.0, 8.798326], [-0.0, 2.044153, 10.596653], [-1.772557, 5.114312, 7.0], [-1.767593, 3.070406, 8.798326], [-1.772557, 5.114312, 10.596653], [3.542846, 2.045463, 7.002985], [-0.0, 6.131966, 8.798326], [3.542846, 2.045463, 10.593668], [1.772557, 5.114312, 7.0], [1.767593, 3.070406, 8.798326], [1.772557, 5.114312, 10.596653]]}}, "alignment": "type II, with electrons in MoTeS and holes in Mo₀.₂₅W₀.₇₅Te₂, 0.24 eV apart", "barriers_from_first_into_second_eV": {"electron": 0.986, "hole": -1.252}, "stack": {"principal_strains": [[0.0075, 0.0075], [-0.0074, -0.0074]], "spacing_A": 3.56, "rigid_binding_meV_per_A2": 18.08, "rise_of_second_sheet_by_the_dipole_eV": -0.225, "before_relaxing": {"symbols": ["S", "Mo", "Te", "S", "Mo", "Te", "S", "Mo", "Te", "S", "Mo", "Te", "S", "Mo", "Te", "S", "Mo", "Te", "S", "Mo", "Te", "S", "Mo", "Te", "S", "Mo", "Te", "S", "Mo", "Te", "S", "Mo", "Te", "S", "Mo", "Te", "S", "Mo", "Te", "Te", "Mo", "Te", "Te", "W", "Te", "Te", "W", "Te", "Te", "W", "Te", "Te", "Mo", "Te", "Te", "W", "Te", "Te", "W", "Te", "Te", "W", "Te", "Te", "Mo", "Te", "Te", "W", "Te", "Te", "W", "Te", "Te", "W", "Te"], "cell": [[12.182499, 0.0, 0.0], [-6.09125, 10.550355, 0.0], [0.0, 0.0, 24.447374]], "positions": [[-1.405673, 8.38618, 10.358721], [-2.811346, 9.738789, 8.889934], [-1.405673, 8.38618, 7.0], [1.87423, 7.574614, 10.358721], [0.468558, 8.927223, 8.889934], [1.87423, 7.574614, 7.0], [5.154134, 6.763048, 10.358721], [3.748461, 8.115657, 8.889934], [5.154134, 6.763048, 7.0], [8.434038, 5.951482, 10.358721], [7.028365, 7.304092, 8.889934], [8.434038, 5.951482, 7.0], [-0.468558, 5.139917, 10.358721], [-1.874231, 6.492526, 8.889934], [-0.468558, 5.139917, 7.0], [2.811346, 4.328351, 10.358721], [1.405673, 5.68096, 8.889934], [2.811346, 4.328351, 7.0], [6.091249, 3.516785, 10.358721], [4.685577, 4.869394, 8.889934], [6.091249, 3.516785, 7.0], [9.371153, 2.705219, 10.358721], [7.96548, 4.057829, 8.889934], [9.371153, 2.705219, 7.0], [0.468557, 1.893654, 10.358721], [-0.937115, 3.246263, 8.889934], [0.468557, 1.893654, 7.0], [3.748461, 1.082088, 10.358721], [2.342788, 2.434697, 8.889934], [3.748461, 1.082088, 7.0], [7.028365, 0.270522, 10.358721], [5.622692, 1.623131, 8.889934], [7.028365, 0.270522, 7.0], [4.217019, 10.009311, 10.358721], [8.902596, 0.811566, 8.889934], [4.217019, 10.009311, 7.0], [-4.685577, 9.197745, 10.358721], [0.0, 0.0, 8.889934], [-4.685577, 9.197745, 7.0], [5.386691, 1.929519, 17.447374], [6.40125, 3.686785, 15.649048], [5.386691, 1.929519, 13.850721], [-0.704558, 8.960837, 17.447374], [6.39686, 0.17, 15.649048], [-0.704558, 8.960837, 13.850721], [2.340416, 3.686785, 17.444389], [-2.73343, 8.965765, 15.649048], [2.340416, 3.686785, 13.853706], [2.339116, 0.170001, 17.447374], [3.357819, 1.924591, 15.649048], [2.339116, 0.170001, 13.850721], [-0.704558, 5.446304, 17.447374], [0.31, 7.20357, 15.649048], [-0.704558, 5.446304, 13.850721], [-0.704558, 1.927267, 17.447374], [0.30561, 3.686785, 15.649048], [-0.704558, 1.927267, 13.850721], [-3.750834, 7.20357, 17.444389], [9.449069, 1.932195, 15.649048], [-3.750834, 7.20357, 13.853706], [8.430366, 3.686785, 17.447374], [-2.73343, 5.441376, 15.649048], [8.430366, 3.686785, 13.850721], [5.386691, 8.963088, 17.447374], [0.31, 0.17, 15.649048], [5.386691, 8.963088, 13.850721], [5.386691, 5.444052, 17.447374], [6.39686, 7.20357, 15.649048], [5.386691, 5.444052, 13.850721], [8.431666, 0.17, 17.444389], [3.35782, 5.44898, 15.649048], [8.431666, 0.17, 13.853706], [2.339116, 7.20357, 17.447374], [3.357819, 8.95816, 15.649048], [2.339116, 7.20357, 13.850721]]}, "relaxed": {"symbols": ["S", "Mo", "Te", "S", "Mo", "Te", "S", "Mo", "Te", "S", "Mo", "Te", "S", "Mo", "Te", "S", "Mo", "Te", "S", "Mo", "Te", "S", "Mo", "Te", "S", "Mo", "Te", "S", "Mo", "Te", "S", "Mo", "Te", "S", "Mo", "Te", "S", "Mo", "Te", "Te", "Mo", "Te", "Te", "W", "Te", "Te", "W", "Te", "Te", "W", "Te", "Te", "Mo", "Te", "Te", "W", "Te", "Te", "W", "Te", "Te", "W", "Te", "Te", "Mo", "Te", "Te", "W", "Te", "Te", "W", "Te", "Te", "W", "Te"], "cell": [[12.182499, 0.0, 0.0], [-6.09125, 10.550355, 0.0], [0.0, 0.0, 24.519141]], "positions": [[-1.408502, 8.383287, 10.33857], [-2.812402, 9.739421, 8.881756], [-1.405491, 8.386162, 7.000513], [1.869163, 7.577271, 10.33378], [0.46691, 8.927461, 8.879652], [1.874357, 7.574341, 7.000188], [5.153454, 6.765132, 10.343496], [3.748547, 8.116182, 8.88113], [5.154031, 6.763104, 7.000799], [8.435404, 5.947484, 10.343028], [7.029193, 7.30439, 8.88216], [8.43433, 5.951633, 7.000691], [-0.466665, 5.137495, 10.3316], [-1.874242, 6.49201, 8.879798], [-0.468415, 5.140053, 7.0], [2.814007, 4.332753, 10.336988], [1.405857, 5.681533, 8.878835], [2.811164, 4.328501, 7.000233], [6.092703, 3.517289, 10.348265], [4.687251, 4.870546, 8.880407], [6.091231, 3.516902, 7.001093], [9.372168, 2.702556, 10.344313], [7.966246, 4.056854, 8.880579], [9.371485, 2.70542, 7.000702], [0.472733, 1.894888, 10.341649], [-0.936619, 3.244643, 8.880025], [0.468328, 1.893751, 7.000871], [3.750328, 1.083675, 10.345793], [2.343214, 2.435352, 8.880756], [3.748309, 1.081966, 7.000884], [7.024833, 0.270175, 10.345047], [5.622245, 1.62396, 8.880626], [7.028391, 0.270331, 7.000715], [4.214217, 10.010543, 10.345487], [8.901974, 0.810438, 8.880939], [4.217231, 10.009013, 7.001136], [-4.684856, 9.19669, 10.346601], [1.2e-05, -0.000498, 8.883077], [-4.685459, 9.197917, 7.001286], [5.38709, 1.930286, 17.518688], [6.400835, 3.686206, 15.711478], [5.388312, 1.929931, 13.896623], [-0.704141, 8.959964, 17.518909], [6.396726, 0.170867, 15.710288], [-0.699638, 8.963953, 13.902764], [2.34018, 3.686966, 17.515617], [-2.732903, 8.966631, 15.7097], [2.338158, 3.68301, 13.907331], [2.338146, 0.169866, 17.518646], [3.358494, 1.9228, 15.710654], [2.338269, 0.170969, 13.897629], [-0.704026, 5.44725, 17.519141], [0.310718, 7.204489, 15.712865], [-0.706233, 5.449826, 13.908108], [-0.704096, 1.92616, 17.518627], [0.303755, 3.686153, 15.71138], [-0.708791, 1.926816, 13.900441], [-3.750989, 7.203499, 17.515121], [9.448398, 1.933449, 15.710609], [-3.750321, 7.206343, 13.902864], [8.429257, 3.68693, 17.518831], [-2.735571, 5.441527, 15.710653], [8.426481, 3.688566, 13.898105], [5.387194, 8.964144, 17.518465], [0.309792, 0.169815, 15.709644], [5.388321, 8.962464, 13.897759], [5.387259, 5.443216, 17.518805], [6.395894, 7.203194, 15.709152], [5.388083, 5.438953, 13.89853], [8.431811, 0.169896, 17.515342], [3.358182, 5.447739, 15.710978], [8.433298, 0.170757, 13.901421], [2.338027, 7.203442, 17.518995], [3.359469, 8.958076, 15.710618], [2.341622, 7.20052, 13.906318]]}}, "notes_on_the_results": {"warnings": ["Whatever its alignment is said to be, the junction has next to no gap, by HSE06's or r²SCAN's edges or at the k-points of the strained stack. Electrons can then cross between the sheets, which the stack's coarse k-mesh counts badly, so the dipole, the barriers and the type of alignment are unreliable."]}, "run_times": ["r²SCAN+rVV10 relaxation of a free sheet in VASP, on 10×10 k-points (3 atoms): 472 s on 16 vCPUs (Intel Xeon).", "r²SCAN and HSE06 bands of a free sheet in VASP, on 18×18 k-points (3 atoms): 262 s on 16 vCPUs (Intel Xeon).", "r²SCAN bands of a free sheet with spin–orbit coupling in VASP, on 36×36 k-points (3 atoms): 470 s on 16 vCPUs (Intel Xeon).", "r²SCAN+rVV10 relaxation of a free sheet in VASP, on 5×5 k-points (12 atoms): 1,601 s on 16 vCPUs (AMD EPYC).", "r²SCAN and HSE06 bands of a free sheet in VASP, on 6×6 k-points (12 atoms): 385 s on 60 vCPUs (Intel Xeon).", "r²SCAN bands of a free sheet with spin–orbit coupling in VASP, on 6×6 k-points (12 atoms): 180 s on 60 vCPUs (Intel Xeon).", "r²SCAN+rVV10 search for the stack's spacing in VASP, on 2×2 k-points (75 atoms): 1,674 s on 60 vCPUs (AMD EPYC).", "r²SCAN+rVV10 relaxation of the stack in VASP, on 2×2 k-points (75 atoms): 1,362 s on 60 vCPUs (AMD EPYC).", "r²SCAN+rVV10 energy and dipole of the stack in VASP, on 2×2 k-points (75 atoms): 763 s on 60 vCPUs (AMD EPYC).", "r²SCAN+rVV10 energy and dipole of the stack's lower sheet in VASP, on 2×2 k-points (39 atoms): 781 s on 60 vCPUs (AMD EPYC).", "r²SCAN+rVV10 energy and dipole of the stack's upper sheet in VASP, on 2×2 k-points (36 atoms): 359 s on 60 vCPUs (AMD EPYC)."]}